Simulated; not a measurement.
{"formula": "KSnS4", "space_group": "P2_1/c", "property": "effective masses", "method": {"name": "r²SCAN+rVV10 without spin–orbit coupling or phonons, as the bare bands' conductivity masses, averaged over each edge's carriers at 300 K", "program": "The DFT code and BoltzTraP2 26.3.1", "known_error": "In our tests against HSE06 with spin–orbit coupling, r²SCAN's mean masses were 8% off for the electrons of 12 semiconductors and 13% off for the holes of nine, which were mostly too light."}, "notes": ["A carrier's mass is the harmonic mean over directions.", "The distance to the next band is the least at one k-point, among the states within 0.1 eV of the edge.", "Coordinates of k are in the reciprocal axes of the conventional cell.", "The remaining notes are on the crystal's structure and ground state.", "The gap in r²SCAN+rVV10 is typically 20 to 30% too narrow, by our tests."], "values": {"electron_mass_mₑ": 1.9, "electron_masses_by_direction_mₑ": {"along b": 1.6, "at 6° from the normal to the ab plane": 2.0, "at 6° from a": 2.4}, "electron_density_of_states_mass_mₑ": 2.4, "effective_density_of_conduction_states_at_300_K_per_cm3": 9.5e+19, "conduction_bottom_at": "near k = (0.15, 0, 0.31)", "distance_to_the_next_conduction_band_eV": 0.0, "hole_mass_mₑ": 1.4, "hole_masses_by_direction_mₑ": {"along b": 1.0, "at 20° from the normal to the bc plane": 1.1, "at 7° from [10−1]": 3.5}, "hole_density_of_states_mass_mₑ": 1.4, "effective_density_of_valence_states_at_300_K_per_cm3": 4.2e+19, "valence_top_at": "zone-boundary point k = (0.5, 0, 0)", "distance_to_the_next_valence_band_eV": 0.07}, "structure": {"cell": {"a": 9.532, "b": 10.031, "c": 14.329, "beta": 110.94}, "sites": [["K", "4e", 0.1269, 0.2274, 0.094], ["K", "4e", 0.3529, 0.6365, 0.203], ["Sn", "4e", 0.3088, 0.5001, 0.9045], ["Sn", "4e", 0.4861, 0.6729, 0.5162], ["S", "4e", 0.0024, 0.6434, 0.6935], ["S", "4e", 0.0388, 0.6563, 0.2307], ["S", "4e", 0.0427, 0.0573, 0.4028], ["S", "4e", 0.2108, 0.5671, 0.7171], ["S", "4e", 0.2415, 0.7249, 0.9649], ["S", "4e", 0.3456, 0.2287, 0.332], ["S", "4e", 0.4175, 0.0405, 0.0873], ["S", "4e", 0.4344, 0.1013, 0.5784]], "relaxed_in": "r²SCAN+rVV10", "starting_structure": "a calculated one from the Materials Project"}, "ground_state": {"method": "r²SCAN+rVV10", "program": "dft", "energy_above_hull_meV_per_atom": 0, "magnetic_order": "none"}, "run_times": {"this_property": ["r²SCAN+rVV10 single point with band energies, 7 runs (48 atoms, 12 k-points): from 9 s (bands at 1 k-point) to 3.7 min (bands at 320 k-points) on 16 vCPUs, summing to 12 min.", "BoltzTraP2, band interpolation and Boltzmann transport (48 atoms, 8 bands, 448 irreducible k-points): 7 s on 4 vCPUs (AMD EPYC).", "Together these used 3.1 vCPU-hours."]}}